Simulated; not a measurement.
{"formula": "Ba6P2ON", "space_group": "C2/m", "property": "magnetic ground state among collinear orders", "method": {"name": "r²SCAN+rVV10", "program": "dft", "known_error": "On metals with no moment on V to Ni or in an f shell in our tests, it told rightly whether a magnet has a net moment or is an antiferromagnet in 4 of 7, gave moments to 7 of 18 that have no magnetic order, and made weak magnets' moments several times too large. Its competing phases and elements may have used any of our builds. Put on one zero, their energies agreed within 0.13 meV per atom in nine of ten, but about one magnetic run in fifty ended in another state."}, "structure": {"cell": {"a": 12.905, "b": 7.471, "c": 7.465, "beta": 125.14}, "sites": [["Ba", "4i", 0.2517, 0, 0.3397], ["Ba", "8j", 0.0481, 0.2505, 0.7967], ["P", "4i", 0.2516, 0, 0.766], ["O", "2a", 0, 0, 0], ["N", "2d", 0, 0.5, 0.5]], "relaxed_in": "r²SCAN+rVV10", "starting_structure": "a calculated one from the Alexandria database"}, "values": {"magnetic_order": "none", "kind_of_order_is_decided_in_this_method": true, "net_moment_μB_per_formula_unit": 0.0}, "ground_state": {"method": "r²SCAN+rVV10", "program": "dft", "energy_above_hull_meV_per_atom": 70}, "notes_on_the_results": {"notes": ["No moments survive from a start with parallel spins."]}}